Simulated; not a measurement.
{"formula": "ZnSnAsP", "space_group": "Cc", "property": "Mössbauer parameters", "of": {"nucleus": "119Sn"}, "method": {"name": "r²SCAN", "program": "dft", "known_error": "In our tests its isomer shifts missed 27 measured ones by 0.12 mm/s on average, and its splittings were typically a quarter off, and too large for tin(II)."}, "notes": ["The parameters are for atoms at rest. Velocities are for the γ ray of 23.87 keV. The splitting has the sign of eQVzz, for the excited level's tabulated quadrupole moment Q of −132 mb (Stone, IAEA, INDC(NDS)-0833, 2021).", "The isomer shift is against CaSnO₃ or SnO₂, from the density at the nucleus by a straight line that is fitted to the measured shifts of 27 sites. How well it ranks similar crystals hasn't been tested.", "Spin–orbit coupling is left out, which can move the gradients at and beside Sn. In our tests it moved some heavy elements' by next to nothing, and Bi's in Bi₂Se₃ by over half."], "structure": {"cell": {"a": 8.142, "b": 8.142, "c": 7.057, "beta": 125.21}, "sites": [["Zn", "4a", 0, 0.1351, 0], ["Sn", "4a", 0.0123, 0.3784, 0.5003], ["As", "4a", 0.1202, 0.1117, 0.7502], ["P", "4a", 0.1429, 0.3656, 0.2503]], "relaxed_in": "r²SCAN", "starting_structure": "a calculated one from the Open Quantum Materials Database"}, "values": {"sites": {"Sn": {"isomer_shift_mm_per_s": 1.73, "quadrupole_splitting_mm_per_s": -0.04, "Vzz_1e21_V_per_m2": 0.47, "asymmetry": 0.3, "Vzz_axis": "at 33° to its shortest bond (to P)"}}}, "ground_state": {"method": "r²SCAN", "program": "dft", "energy_above_hull_meV_per_atom": 2, "magnetic_order": "none"}, "notes_on_the_results": {"notes": ["By Löwdin's projections, Sn's valence shell holds 1.29 s and 2.21 p electrons, of which the p orbital along the axis of Vzz holds 0.73 electrons, and the two across it 0.74 each on average. These counts move charge from anions to cations, so they compare only between sites with like neighbours, and to about 0.03 electron. In our tests an imbalance of under 0.2 electron followed the gradient poorly. In a few test crystals an s electron was worth about +3.6 mm/s of shift, and a p electron −0.4.", "The remaining notes are on the crystal's structure and ground state.", "At its size, the gap in r²SCAN is typically 20 to 40% too narrow, by our tests, and can be under half the real one."]}, "run_times": {"this_property": ["r²SCAN single point with electric field gradients (8 atoms, 200 k-points): 30 s on 4 vCPUs (AMD EPYC).", "r²SCAN single point (8 atoms, 200 k-points): 40 s on 4 vCPUs (AMD EPYC).", "Together these used 4.7 vCPU-minutes."]}}